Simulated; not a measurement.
{"formula": "KBaLaF6", "space_group": "P-6", "property": "refractive index and optical absorption", "method": {"name": "r²SCAN by independent particles, moved to HSE06's gap, without excitons, local fields, phonons or spin–orbit coupling", "program": "dft", "known_error": "In our tests on 54 crystals with direct gaps over 1.2 eV, it missed the refractive index measured below the gap by 3% on average, while Abbe numbers were about a quarter too high, and absorption near the edge was often only half the measured."}, "notes": ["r²SCAN misplaces the f levels of La, so the transitions from or to them are unreliable.", "The onsets rest on HSE06's gap, which is too narrow in such halides, and leave out excitons, which lower a real edge and so take back part of that error. In our tests on five, that gap lay from 1.5 eV under the measured edge of absorption to 0.3 above it.", "The remaining notes are on the crystal's structure and ground state.", "The gap of a halide in r²SCAN is typically 25 to 35% too narrow, by our tests."], "caution": "Some of these results are doubtful; see the notes after them.", "structure": {"cell": {"a": 6.638, "c": 3.854}, "sites": [["K", "1a", 0, 0, 0], ["Ba", "1c", "1/3", "2/3", 0], ["La", "1f", "2/3", "1/3", 0.5], ["F", "3j", 0.425, 0.1017, 0], ["F", "3k", 0.0527, 0.6886, 0.5]], "relaxed_in": "r²SCAN", "starting_structure": "a calculated one, made by putting other elements into a structure from the Materials Project or the Crystallography Open Database and relaxing it with the learned potential PET-OMat"}, "values": {"refractive_index_at_long_wavelengths": 1.53, "electronic_permittivity": 2.33, "refractive_index_at_589_nm": 1.53, "refractive_index_at_589_nm_by_polarisation": {"across c": 1.53, "along c": 1.54}, "birefringence_at_long_wavelengths": 0.007, "birefringence_at_589_nm": 0.007, "abbe_number": 97, "onset_of_direct_absorption_at_1_per_μm_eV": 9.12, "onset_above_band_gap_eV": 0.03, "onset_of_direct_absorption_at_10_per_μm_eV": 9.3, "direct_absorption_at_589_nm_per_μm": 0, "efficiency_of_an_ideal_solar_cell_0.5_μm_thick_by_direct_absorption_percent": 0.0}, "ground_state": {"method": "r²SCAN", "program": "dft", "energy_above_hull_meV_per_atom": 0, "magnetic_order": "none"}, "notes_on_the_results": {"notes": ["Every transition is moved up by 1.81 eV, which makes the least direct gap 9.09 eV, as in HSE06. That is also its band gap.", "The transition across r²SCAN's least direct gap, at Γ, is weak: its Kane energy 2|p|²/m is 0.31 eV, as a mean over polarisations (0.00 across c and 0.93 along c). The first transition at that point whose mean Kane energy is 1 eV or more lies 0.85 eV higher.", "The polarisations' onsets lie close together: their spread, from where one reaches 1 per μm to where all do, is 0.06 eV.", "Up to 16 eV, the mean ε₂, smoothed by 0.1 eV, has peaks of 0.83 at 9.6 eV and 4.0 at 12.4 eV.", "Spin–orbit coupling, which is left out, narrows the band gap by 0.06 eV, and may move the onsets by as much.", "The remaining notes are on the crystal's structure and ground state.", "The crystal's relaxation began in space group P3 with 9 atoms in the primitive cell, and ended within 0.03 Å of the higher symmetry of space group P-6."]}, "run_times": {"this_property": ["HSE06 single point with band energies (9 atoms, 36 k-points, bands at 2 k-points): 11 s on 16 vCPUs (AMD EPYC).", "r²SCAN single point with independent-particle optics (9 atoms, 144 k-points, 88 bands, k·p interpolation between the k-points): 1.8 min on 4 vCPUs (Intel Xeon).", "r²SCAN single point with independent-particle optics (9 atoms, 144 k-points, 1 k-point for the optics, 40 empty bands): 31 s on 4 vCPUs (Intel Xeon).", "Together these used 12 vCPU-minutes."]}}